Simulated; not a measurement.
{"formula": "CaFe4Sb12", "space_group": "Im-3", "property": "relaxed structure and ground state", "method": {"name": "revPBE", "program": "dft", "in_general": "The crystal is relaxed with density functional theory in a plane-wave PAW code, using revPBE, a GGA functional, with spin. DFT starts from a learned potential's guess (PET-MAD or PET-OMat) where that lies near the starting structure, and from the starting structure too where the guess goes far. A few collinear magnetic orders are tried wherever a moment survives, and the relaxation keeps the starting symmetry unless such an order lowers it. All this is at 0 K, for perfectly ordered crystals, without zero-point energy, spin–orbit coupling, a Hubbard U or long-range dispersion forces."}, "structure": {"cell": {"a": 9.254}, "sites": [["Ca", "2a", 0, 0, 0], ["Fe", "8c", 0.25, 0.25, 0.25], ["Sb", "24g", 0, 0.1614, 0.3344]], "relaxed_in": "revPBE", "starting_structure": "a calculated one from the Materials Project", "before_relaxation": {"space_group": "Im-3", "cell": {"a": 9.159}, "sites": [["Ca", "2a", 0, 0, 0], ["Fe", "8c", 0.25, 0.25, 0.25], ["Sb", "24g", 0, 0.1606, 0.3349]]}}, "values": {"volume_Å3_per_atom": 23.31, "density_g_per_cm3": 7.23, "formation_energy_eV_per_atom": -0.119, "band_gap_eV": 0.0, "magnetic_order": "ferromagnetic", "net_spin_moment_μB_per_formula_unit": 1.99, "largest_atomic_spin_moment_μB": 0.65}, "notes_on_the_results": {"notes": ["Relaxed CaFe₄Sb₁₂: space group Im-3, 17 atoms in the primitive cell, 23.31 Å³ per atom, 7.23 g/cm³", "Neighbours: Ca has 12 Sb at 3.44 Å [distorted icosahedron]. Fe has 6 Sb at 2.58 Å [octahedron, angles 85 to 95°]. Sb has 2 Fe at 2.58 Å (128° apart), 2 Sb at 2.99 and 3.06 Å and 1 Ca at 3.44 Å.", "Formation energy: −0.119 eV per atom, from fcc Ca (space group Fm-3m), ferromagnetic bcc Fe (space group Im-3m) and rhombohedral Sb (space group R-3m).", "Magnetism: ferromagnetic, with a net moment of 1.99 μB per formula unit (μ₀M = 0.058 T). The moments within atomic spheres, whose radii are about 0.4 of each atom's shortest bond and so grow with it, are Ca −0.05, Fe 0.65 μB.", "This is the lowest state found from ten collinear starts. On the structure relaxed from parallel spins, rougher runs with fewer k-points give the states these energies in meV per Fe, by the share of Fe–Fe pairs that are opposed: parallel, 0; 1/3 at 4.63 Å and 2/3 at 6.54 Å (0.8 μB on Fe), +6.9; all at 4.63 Å and none at 6.54 Å (0.9 μB on Fe), +11.2; 2/3 at 4.63 Å and 2/3 at 6.54 Å (0.8 μB on Fe), +16.0. With each relaxed and with the full k-points, the best other state lies 5.7 meV per Fe higher. The list leaves out further states, from +19.7 up.", "Band gap (revPBE): none, so it is a metal. The density of states at the Fermi level, averaged over about 0.1 eV, is 0.75 per eV per atom. Its spin polarisation is 99%, in favour of the minority spin. It isn't a half-metal: the majority spin has a gap of 0.25 eV, but the Fermi level lies 0.14 eV below it."]}, "run_times": {"this_calculation": ["revPBE single point, 8 runs (17 atoms): from 7 s (5×5×5 k-mesh, light settings) to 23 s (6×6×6 k-mesh, spin-polarised) on 4 vCPUs (AMD EPYC), summing to 2.0 min.", "revPBE single point, 10 runs (spin-polarised): from 10 s (17 atoms, 5×5×5 k-mesh, light settings) to 77 s (34 atoms, 108 k-points) on 16 vCPUs, summing to 4.2 min.", "revPBE relaxation, 4 runs (spin-polarised): from 18 s (17 atoms, 5×5×5 k-mesh, 5 steps) to 54 s (34 atoms, 54 k-points, 7 steps) on 16 vCPUs, summing to 2.1 min.", "revPBE single point with band energies, 2 runs (17 atoms, 6×6×6 k-mesh, spin-polarised): 15 s (bands at 35 k-points) and 16 s (bands at 13 k-points) on 16 vCPUs.", "Together these used 1.9 vCPU-hours."]}}